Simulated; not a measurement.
{"formula": "Sr2RhSbO6", "space_group": "P2_1/c", "property": "band gap under pressure", "method": {"name": "r²SCAN, from cells of slightly less and more volume with the shape and atoms relaxed, at 0 K", "program": "dft", "known_error": "In our tests of r²SCAN on nine mostly stiff crystals without moments, the gap's dE/d ln V was on average 1.0 eV from the measured one and its dE/dP 7 meV per GPa, though a soft crystal's error per GPa can be many times that."}, "notes": ["The slopes leave out spin–orbit coupling, which can change them."], "caution": "The crystal's structure or ground state is in some doubt; see the notes after the results.", "values": {"gap_slope_with_pressure_meV_per_GPa": 17.8, "gap_slope_with_log_volume_eV": -2.94, "least_direct_gap_slope_with_log_volume_eV": -2.87, "hydrostatic_bulk_modulus_GPa": 166}, "structure": {"cell": {"a": 5.649, "b": 5.61, "c": 9.743, "beta": 125.35}, "sites": [["Sr", "4e", 0.2438, 0.0292, 0.7491], ["Rh", "2a", 0, 0, 0], ["Sb", "2d", 0.5, 0, 0.5], ["O", "4e", 0.1867, 0.2125, 0.464], ["O", "4e", 0.253, 0.7211, 0.464], ["O", "4e", 0.3238, 0.0086, 0.255]], "relaxed_in": "r²SCAN", "starting_structure": "a calculated one from the Alexandria database"}, "ground_state": {"method": "r²SCAN", "program": "dft", "energy_above_hull_meV_per_atom": 19, "band_gap_eV": 0.83, "band_gap_with_spin_orbit_eV": 0.79, "magnetic_order": "none"}, "notes_on_the_results": {"notes": ["With 2% less and more volume (steps of 0.02 in ln V), and the shape and atoms relaxed, the pressure changes by +3.47 and −3.16 GPa, which is a bulk modulus of 166 GPa. Each 1% of volume changes a by 0.28%, b by 0.39% and c by 0.31%, and the angles too.", "The r²SCAN gap changes by +61 meV when squeezed and by −56 meV when stretched, so dE/d ln V is −2.94 eV and dE/dP is 17.8 meV per GPa.", "The least direct gap changes by +60 meV when squeezed and by −55 meV when stretched, so its dE/d ln V is −2.87 eV and its dE/dP is 17.3 meV per GPa.", "The remaining notes are on the crystal's structure and ground state.", "In our tests on compounds of Rh, Ir, Pd, Pt or Au with oxygen or a halogen, so narrow a gap in r²SCAN was typically 45 to 65% narrower than HSE06's, which may itself be too wide."]}, "run_times": {"this_property": ["r²SCAN relaxation in a fixed cell, 9 runs (20 atoms, 150 k-points): from 13 s (1 step) to 25 s (4 steps) on 16 vCPUs (AMD EPYC), summing to 2.7 min.", "r²SCAN single point with band energies, 3 runs (20 atoms, 96 k-points): from 10 s (bands at 46 k-points) to 13 s (bands at 58 k-points) on 16 vCPUs (AMD EPYC), summing to 33 s.", "Together these used 52 vCPU-minutes."]}}